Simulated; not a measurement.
{"formula": "Ti4GaSb", "space_group": "P4/mcc", "property": "electric field gradients and quadrupole couplings", "method": {"name": "r²SCAN", "program": "dft", "known_error": "In our tests on 74 crystals, none a known magnet or with a U, 83 quadrupole couplings lay typically 10% from the measured ones, but small ones can be far off, and in four salts with nearly degenerate d orbitals Fe's Mössbauer splittings were mostly 1.6 to 3 times too large."}, "notes": ["The gradients are for atoms at rest. Vzz is the tensor's principal value of largest size. A coupling is the size of eQVzz/h, for the isotope's tabulated quadrupole moment Q (Stone, IAEA, INDC(NDS)-0833, 2021).", "Spin–orbit coupling is left out, which can move the gradients at and beside Sb. In our tests it moved some heavy elements' by next to nothing, and Bi's in Bi₂Se₃ by over half.", "The gradients are those of the magnetic state, whose order, uneven filling of the orbitals or slight distortion can give a site a gradient or an asymmetry that the structure's symmetry forbids. Where it makes a site's atoms differ, the largest is given. An NQR line leaves out the hyperfine field of that order, which would split it."], "caution": "Some of these results are doubtful; see the notes after them.", "structure": {"cell": {"a": 6.286, "c": 5.444}, "sites": [["Ti", "8m", 0.1396, 0.3417, 0], ["Ga", "2a", 0, 0, 0.25], ["Sb", "2c", 0.5, 0.5, 0.25]], "relaxed_in": "r²SCAN", "starting_structure": "a guess, made by putting other elements into a structure that a learned potential had relaxed, and scaling its cell"}, "values": {"sites": {"Ti": {"Vzz_1e21_V_per_m2": 0.84, "asymmetry": 0.66, "isotope": "49Ti", "quadrupole_coupling_size_MHz": 5.0, "highest_NQR_line_MHz": 1.02}, "Ga": {"Vzz_1e21_V_per_m2": 6.65, "asymmetry": 0.0, "isotope": "69Ga", "quadrupole_coupling_size_MHz": 27.5, "highest_NQR_line_MHz": 13.7}, "Sb": {"Vzz_1e21_V_per_m2": 25.9, "asymmetry": 0.0, "Vzz_axis": "along c (towards a neighbouring Sb)", "isotope": "121Sb", "quadrupole_coupling_size_MHz": 340, "highest_NQR_line_MHz": 102}}}, "ground_state": {"method": "r²SCAN", "program": "dft", "energy_above_hull_meV_per_atom": 192, "magnetic_order": "antiferromagnetic"}, "notes_on_the_results": {"notes": ["By Löwdin's projections, Sb's p orbital along the axis of Vzz holds 1.01 electrons, and the two across it 1.37 each on average. These counts move charge from anions to cations, so they compare only between sites with like neighbours, and to about 0.03 electron. In our tests such counts followed large changes of a gradient, but not always those of about 10%.", "At Ti and Ga, a coarser mesh of k-points may change the gradient by up to a quarter, or by 0.04 × 10²¹ V/m² where it is small.", "The remaining notes are on the crystal's structure and ground state.", "Only some starts reach its moments, and DFT often gives such a metal moments that the real one lacks, so this one's may not be real."]}, "run_times": {"this_property": ["r²SCAN single point with electric field gradients, 2 runs (12 atoms, spin-polarised): 38 s (384 k-points) and 61 s (800 k-points) on 16 vCPUs (AMD EPYC).", "r²SCAN single point (12 atoms, 384 k-points, spin-polarised): 47 s on 16 vCPUs (AMD EPYC).", "Together these used 39 vCPU-minutes."]}}